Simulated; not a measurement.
{"formula": "UV2Al20", "space_group": "Fd-3m", "property": "surface energy and work function", "of": {"face": "(1 0 0)", "terminations": ["4 Al, with Al at 0.67 Å beneath it as cut", "2 Al, with UAl4 at 0.72 Å beneath it as cut"]}, "method": {"name": "r²SCAN on a slab", "program": "dft", "known_error": "In our r²SCAN tests on four faces of Fe and Ni, work functions were 0.25 to 1.0 eV too low, and Fe's mean surface energy matched measurement; other magnets' are untested."}, "notes": ["The slab was started in the crystal's magnetic order, and no other was tried at the face.", "Its f electrons can settle in other orbitals than the crystal's, which isn't checked directly. In our tests that moved a metal's surface energy by about 0.1 J/m², and made an oxide's far too high.", "The surface stress is rough: in our test on one face of a metal, it went from 0.8 to 1.9 N/m with the mesh and the thickness.", "The moments are sizes, for each element's outermost atoms, however deep those lie. Each is within a sphere whose radius is about 0.4 of its atom's shortest bond, so a change in that bond at the face changes the value by that alone.", "The slab's two sides differ, so its energy and stress are their means, and any pair of numbers is in the order of the terminations.", "The slab is bare and stoichiometric. A learned potential (PET-OMat) chose its cut and starting positions, from which r²SCAN relaxed it, with its middle held. A reconstruction may have been missed, and no other thickness was tried.", "The values leave out spin–orbit coupling.", "The remaining notes are on the crystal's structure and ground state.", "A partly filled 5f shell has several states in r²SCAN, and a calculation can end in one that is up to 0.1 eV per atom above the lowest, with another gap and another ranking of the magnetic orders. In our tests, r²SCAN's volumes for metals with moments on uranium ran from 4% too small to 7% too large.", "DFT can miss strong correlation in the 5f bands of uranium, so the real states at the Fermi level may be quite different.", "r²SCAN can give a metal moments that are too large, or that the real one lacks, and can choose the wrong order."], "caution": "Some of these results are doubtful; see the notes after them.", "structure": {"origin_choice": 2, "cell": {"a": 14.365}, "sites": [["U", "8a", 0.125, 0.125, 0.125], ["V", "16d", 0.5, 0.5, 0.5], ["Al", "16c", 0, 0, 0], ["Al", "48f", 0.4877, 0.125, 0.125], ["Al", "96g", 0.0593, 0.0593, 0.3249]], "relaxed_in": "r²SCAN", "starting_structure": "a calculated one from the Materials Project", "slab": {"atoms": 92, "thickness_A": 14.4, "surface_cell": {"a": 10.16, "b": 10.16, "gamma": 90.0}}}, "values": {"mean_surface_energy_J_per_m2": 1.35, "work_function_eV": [4.35, 4.15], "mean_tensile_surface_stress_averaged_over_directions_N_per_m": 2.2, "outer_atoms_move_out_from_slab_middle_A": [{"Al": -0.01}, {"Al": 0.05}], "moment_within_spheres_of_topmost_atoms_μB": [{"U": 2.31}, {"U": 2.64}], "their_moment_within_spheres_in_the_crystal_μB": [{"U": 2.24}, {"U": 2.24}]}, "ground_state": {"method": "r²SCAN", "program": "dft", "energy_above_hull_meV_per_atom": 0, "magnetic_order": "antiferromagnetic"}, "notes_on_the_results": {"notes": ["Those differ slightly, which adds to the error of any difference between the runs, and can by itself fail a check.", "The final run lies 0.02 J/m² above the end of the relaxation, so it may be in another state of its spins or orbitals, in which the atoms weren't relaxed.", "The final run leaves forces of up to 0.16 eV/Å, so the moves are rough.", "The cut breaks 36.8 Al–Al (2.67 to 3.06 Å), 9.7 U–Al (3.11 to 3.17 Å) and 5.8 V–Al (2.55 to 2.79 Å) bonds per nm², for the two new faces together.", "Another cut of this face gives 1.35 J/m², as the mean of its two sides.", "The remaining notes are on the crystal's structure and ground state.", "The ground state's moments on uranium are the spins alone, without the orbital moments that spin–orbit coupling brings. The real moments on uranium, and their order, may be quite different, and in many such metals they vanish."]}, "run_times": {"this_property": ["The learned potential PET-OMat, first guess at the structure, which DFT may not use (46 atoms): 10 s on 4 vCPUs (AMD EPYC).", "The learned potential PET-OMat, screening and relaxations of candidate slabs, 5 runs: from 8 s (at most 96 atoms) to 3.0 min (at most 200 atoms, 5 faces) on 16 vCPUs, summing to 6.5 min.", "r²SCAN relaxation in a fixed cell, 5 runs (spin-polarised, cell with vacuum): from 3.0 min (92 atoms, 16 k-points, 5 steps) to 19 min (138 atoms, 12 k-points, 7 steps) on 16 vCPUs (Intel Xeon), summing to 48 min.", "r²SCAN single point, 7 runs (spin-polarised): from 1.9 min (92 atoms, 36 k-points, cell with vacuum) to 19 min (138 atoms, 24 k-points, cell with vacuum) on 16 vCPUs, summing to 65 min.", "r²SCAN relaxation in a fixed cell (92 atoms, 16 k-points, spin-polarised, cell with vacuum, 4 steps): 46 min on 16 vCPUs (Intel Xeon).", "r²SCAN single point (92 atoms, 36 k-points, spin-polarised, cell with vacuum): 78 min on 16 vCPUs (Intel Xeon).", "r²SCAN single point (46 atoms, 312 k-points, spin-polarised): 1.9 h on 32 vCPUs (Intel Xeon).", "r²SCAN single point, with its SCF unconverged (46 atoms, 312 k-points, spin-polarised): 96 min on 16 vCPUs (Intel Xeon).", "Together these used 152 vCPU-hours.", "These runs were for 6 cuts of its faces together."]}}